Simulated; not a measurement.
{"formula": "CaZn4Ga3", "space_group": "P4/mmm", "property": "orbital make-up of the electronic states", "method": {"name": "r²SCAN, with Löwdin's projections of the states", "program": "our DFT code", "known_error": "In our tests on 61 crystals, our DFT code and VASP agreed within 0.05 eV on a centre and 1 point on a share nine times in ten, but another choice of orbitals often changes a share by 10 to 60% of itself, and typically moves a centre by 0.1 eV, or by 0.3 for an early metal's d and 0.7 for a metal's p."}, "notes": ["Our DFT code projects the states on free atoms' orbitals, made orthogonal by Löwdin's method, and our own script averages over energy, so counts and shares are approximate.", "A shell's centre is the mean energy of the middle 80% of its filled states, over all its element's atoms, and its marks are the means around their 10% and 90% points. Its count includes its share of the bonds, so a formally empty shell has one too.", "In our tests against measurement (in arXiv:1505.05245 and arXiv:2007.11150), r²SCAN put the d states of Zn and Cd 1.6 to 3.2 eV too high.", "Energies are from the Fermi level, and states are counted down to −17 eV. A shell may have gaps between its marks, so its centre is a mean and needn't be a level. Weight in a distant band can pull a mark far out, and the centre too.", "Densities of states are of both spins, and are converged to about 5%, except beside narrow peaks and in dips. Those at the Fermi level are averaged over about 0.1 eV, so beside a steep edge they take in its tail.", "The rest of the states lies in shells that aren't named, such as most elements' outer s, or in no orbital, as between the atoms. Most metals' empty p shells aren't projected on, so their neighbours' counts and shares take in part of that weight.", "The empty d shell of Ca is projected on for the shares, and not for the counts.", "The d shell of Ca is wide enough to take in part of the neighbours' states, so its weight at the Fermi level can be too high."], "structure": {"cell": {"a": 4.239, "c": 8.097}, "sites": [["Ca", "1a", 0, 0, 0], ["Zn", "4i", 0, 0.5, 0.3226], ["Ga", "1b", 0, 0, 0.5], ["Ga", "2h", 0.5, 0.5, 0.1501]], "relaxed_in": "r²SCAN", "starting_structure": "a calculated one from the Alexandria database"}, "values": {"filled_shells": {"Zn 3d": {"electrons_per_atom": 10.0, "centre_eV": -7.54, "lower_mark_eV": -7.9, "upper_mark_eV": -7.2}, "Ga 4s": {"electrons_per_atom": 1.5, "centre_eV": -6.74, "lower_mark_eV": -9.4, "upper_mark_eV": -2.2}, "Ga 4p": {"electrons_per_atom": 3.3, "centre_eV": -2.8, "lower_mark_eV": -7.0, "upper_mark_eV": -0.5}}, "states_at_the_fermi_level_per_eV_per_atom": 0.28, "mean_states_per_eV_per_atom_in_ranges_from_the_fermi_level": {"−1.5 to 0 eV": 0.37, "−0.3 to 0 eV": 0.31, "0 to 0.3 eV": 0.28, "0 to 1.5 eV": 0.22}, "shares_at_the_fermi_level_percent": {"Ga 4p": 62, "Ca 3d": 14, "Ga 4s": 5, "Zn 3d": 2, "the rest": 17}, "states_at_the_fermi_level_per_eV_per_atom_of_its_element": {"Ca 3d": 0.32, "Zn 3d": 0.013, "Ga 4s": 0.036, "Ga 4p": 0.47}}, "ground_state": {"method": "r²SCAN", "program": "our DFT code", "energy_above_hull_meV_per_atom": 44, "magnetic_order": "none"}, "notes_on_the_results": {"notes": ["Within 1.5 eV of the Fermi level the density of states, per eV and atom and averaged over about 0.1 eV, is highest (0.43) at −1.35 eV. Within 1.5 eV of the Fermi level it is lowest (0.16) at +1.30 eV."]}, "run_times": {"this_property": ["Our DFT code, r²SCAN single point with density of states, 2 runs (8 atoms, 405 k-points, 2,048-point k-mesh for the density of states): 9 to 12 s each on 16 vCPUs (AMD EPYC).", "Of these, the runs added for the analysis of the shells (methods run: r²SCAN) used 2.4 vCPU-minutes.", "Of these, the runs added for the analysis of the Fermi level (methods run: r²SCAN) used 3.2 vCPU-minutes.", "A calculation may also rest on runs that weren't added for it."]}}